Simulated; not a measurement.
{"formula": "Zn2VO(PO4)2", "space_group": "I4cm", "property": "surface energy and band edges", "of": {"face": "(1 0 1)", "terminations": ["Zn, with O at 0.09 Å, O at 0.82 Å, O at 1.06 Å, P (out of OP) at 1.40 Å and Zn at 1.68 Å beneath it as cut", "O (out of OP), with V at 1.11 Å, O at 1.21 Å and O at 2.30 Å beneath it as cut"]}, "method": {"name": "r²SCAN+U (U = 1 eV on V) on a slab", "program": "dft"}, "notes": ["The cut isn't flat, but goes round some atoms.", "The cut breaks 7.1 Zn–O (1.88 to 2.01 Å) and 3.5 V–O (2.01 Å) bonds per nm², for the two new faces together.", "The slab's two sides differ, so its energy and stress are their means, and any pair of numbers is in the order of the terminations.", "With a U, the d or f electrons at a face may have several states, and no other was sought.", "The slab is bare and stoichiometric. A learned potential (PET-OMat) chose its cut.", "The remaining notes are on the crystal's structure and ground state.", "r²SCAN+U can choose the wrong magnetic order, or give one to a crystal that really has none.", "A U can give moments to a compound with one d electron that really has none, as it does the metal SrVO₃, and VO₂, whose ions really pair."], "caution": "Some of these results are doubtful; see the notes after them.", "structure": {"cell": {"a": 8.91, "c": 9.07}, "sites": [["Zn", "8c", 0.1182, 0.6182, 0], ["V", "4a", 0, 0, 0.164], ["P", "8c", 0.1937, 0.6937, 0.6448], ["O", "4a", 0, 0, 0.3382], ["O", "8c", 0.105, 0.605, 0.5275], ["O", "8c", 0.1493, 0.6493, 0.797], ["O", "16d", 0.1354, 0.173, 0.6121]], "relaxed_in": "r²SCAN+U (U = 1 eV on V)", "starting_structure": "a measured one from the Crystallography Open Database", "slab": {"atoms": 84, "thickness_A": 19.1, "surface_cell": {"a": 7.76, "b": 7.76, "gamma": 70.0}}}, "values": {"mean_surface_energy_J_per_m2": null, "ionisation_energy_eV": null, "electron_affinity_eV": null}, "ground_state": {"method": "r²SCAN+U", "program": "dft", "energy_above_hull_meV_per_atom": 5, "magnetic_order": "antiferromagnetic"}, "notes_on_the_results": {"notes": ["Those differ slightly, which adds to the error of any difference between the runs, and can by itself fail a check.", "As cut, the slab has an electric field inside, from a polar cut or from charge that passes between its sides, and it wasn't relaxed. Another termination of this face needn't have one. Such a field tilts a slab's levels, and makes its energy depend on its thickness. So its figures are unreliable, and none is given as a value."], "on_the_method": {"known_error": "None applies, since it gives no value."}}, "run_times": {"this_property": ["The learned potential PET-OMat, first guess at the structure, which DFT may not use (28 atoms): 12 s on 4 vCPUs (AMD EPYC).", "The learned potential PET-OMat, screening and relaxations of candidate slabs, 7 runs: from 16 s (at most 96 atoms) to 12 min (at most 200 atoms, 6 faces) on 16 vCPUs, summing to 33 min.", "r²SCAN+U relaxation in a fixed cell, 10 runs (spin-polarised): from 56 s (28 atoms, 54 k-points, 6 steps) to 21 min (140 atoms, 9 k-points, cell with vacuum, 11 steps) on 16 vCPUs (AMD EPYC), summing to 58 min.", "r²SCAN+U relaxation in a fixed cell (140 atoms, 25 k-points, spin-polarised, cell with vacuum, 6 steps): 19 min on 32 vCPUs (AMD EPYC).", "r²SCAN+U single point, 20 runs (spin-polarised): from 12 s (28 atoms, 54 k-points) to 18 min (84 atoms, 49 k-points, cell with vacuum) on 16 vCPUs (AMD EPYC), summing to 69 min.", "r²SCAN+U single point, 2 runs (28 atoms, 36 k-points, spin-polarised): 71 s each on 4 vCPUs (AMD EPYC).", "r²SCAN+U single point, 2 runs (140 atoms, 49 k-points, spin-polarised, cell with vacuum): 24 to 38 min each on 32 vCPUs (AMD EPYC).", "r²SCAN+U single point with band energies, 2 runs (spin-polarised, cell with vacuum): 9.5 min (140 atoms, 9 k-points, bands at 17 k-points) and 10 min (168 atoms, 6 k-points, bands at 14 k-points) on 16 vCPUs (AMD EPYC).", "r²SCAN+U single point with band energies, 2 runs (28 atoms, bands at 1 k-point, spin-polarised): 19 s (16 k-points) and 26 s (3×3×3 k-mesh) on 4 vCPUs (AMD EPYC).", "r²SCAN+U single point with band energies (140 atoms, 49 k-points, bands at 20 k-points, spin-polarised, cell with vacuum): 25 min on 32 vCPUs (AMD EPYC).", "HSE06 single point with band energies (28 atoms, 16 k-points, bands at 4 k-points, spin-polarised): 90 s on 16 vCPUs (AMD EPYC).", "HSE06 single point, 3 runs (spin-polarised, cell with vacuum): from 54 min (112 atoms, 2 k-points) to 2.3 h (84 atoms, 9 k-points) on 32 vCPUs (AMD EPYC), summing to 4.4 h.", "r²SCAN+U single point (140 atoms, 9 k-points, spin-polarised, cell with vacuum): 24 min on 32 vCPUs (AMD EPYC).", "Together these used 258 vCPU-hours.", "These runs were for 5 cuts of its faces together."]}}